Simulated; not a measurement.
{"formula": "Zn2GeO4", "space_group": "R-3", "property": "relaxed structure and ground state", "method": {"name": "LDA", "program": "dft", "in_general": "The crystal is relaxed with density functional theory in a plane-wave PAW code, using LDA, the local density approximation, with spin. DFT starts from a learned potential's guess (PET-MAD or PET-OMat) where that lies near the starting structure, and from the starting structure too where the guess goes far. A few collinear magnetic orders are tried wherever a moment survives, and the relaxation keeps the starting symmetry unless such an order lowers it. All this is at 0 K, for perfectly ordered crystals, without zero-point energy, spin–orbit coupling, a Hubbard U or long-range dispersion forces.", "caveats": ["Its PAW files were made for PBE, and in tests two programs' LDA formation energies typically differed by 0.01 eV per atom, and by 0.02 in oxides."]}, "structure": {"cell": {"a": 14.081, "c": 9.394}, "sites": [["Zn", "18f", 0.0236, 0.2129, 0.0843], ["Zn", "18f", 0.0259, 0.2159, 0.4169], ["Ge", "18f", 0.0217, 0.2157, 0.7497], ["O", "18f", 0.0023, 0.3289, 0.748], ["O", "18f", 0.0873, 0.2108, 0.9049], ["O", "18f", 0.0901, 0.2119, 0.596], ["O", "18f", 0.1017, 0.2133, 0.25]], "relaxed_in": "LDA", "starting_structure": "a measured one from the Crystallography Open Database", "before_relaxation": {"space_group": "R-3", "cell": {"a": 14.27, "c": 9.581}, "sites": [["Zn", "18f", 0.021, 0.215, 0.083], ["Zn", "18f", 0.021, 0.215, 0.417], ["Ge", "18f", 0.021, 0.215, 0.75], ["O", "18f", 0.001, 0.329, 0.75], ["O", "18f", 0.091, 0.221, 0.904], ["O", "18f", 0.091, 0.222, 0.597], ["O", "18f", 0.109, 0.223, 0.25]]}}, "values": {"volume_Å3_per_atom": 12.8, "density_g_per_cm3": 4.95, "formation_energy_eV_per_atom": -1.817, "band_gap_eV": 2.18, "least_direct_gap_eV": 2.18, "magnetic_order": "none"}, "measured": ["Measured at an unlisted temperature: a = 14.270 Å and c = 9.581 Å (Soviet Physics Crystallography 15, 387, 1970; COD 9014631). The relaxed volume is 4.5% smaller. In the measured cell, the relaxed fractional coordinates put every atom within 0.14 Å of its measured place."], "notes_on_the_results": {"notes": ["Relaxed Zn₂GeO₄: space group R-3, 42 atoms in the primitive cell, 12.80 Å³ per atom, 4.95 g/cm³", "Neighbours: Zn1 and Zn2 have 4 O at 1.90 to 1.95 Å [ZnO₄ tetrahedron, angles 101 to 116°]. Ge has 4 O (3 at 1.75 and 1 at 1.76 Å) [GeO₄ tetrahedron, angles 105 to 112°]. O1, O2, O3 and O4 have 1 Ge at 1.75 to 1.76 Å and 2 Zn at 1.90 to 1.95 Å. The shortest Zn–Zn distance is 3.12 Å and Zn–Ge 3.13 Å.", "DFT ends in this structure both from the starting structure and from a learned potential's guess.", "Formation energy: −1.817 eV per atom, from hcp Zn (space group P6_3/mmc), Ge (space group Fd-3m) and O₂ molecules.", "Magnetism: no moments survive from a start with parallel spins.", "Band gap (LDA): 2.18 eV, direct, at Γ."]}, "run_times": {"this_calculation": ["The learned potential PET-MAD, first guess at the structure, which DFT may not use (42 atoms): 16 s on 4 vCPUs (AMD EPYC).", "LDA single point, 3 runs (42 atoms): from 7 s (3×3×3 k-mesh, spin-polarised) to 17 s (80 k-points) on 16 vCPUs (AMD EPYC), summing to 33 s.", "LDA relaxation, 2 runs (42 atoms, 3×3×3 k-mesh): 7 s (6 steps) and 22 s (5 steps) on 16 vCPUs.", "LDA single point with band energies (42 atoms, 3×3×3 k-mesh, bands at 47 k-points): 21 s on 16 vCPUs (AMD EPYC).", "LDA single point with band energies (42 atoms, 3×3×3 k-mesh, bands at 3 k-points): 11 s on 4 vCPUs (AMD EPYC).", "Together these used 24 vCPU-minutes."]}}